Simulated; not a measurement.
{"material": "amorphous Si₇₆Al₂₄ oxynitride with 32% N", "family": "silicate, aluminate and oxynitride glasses", "design": {"Al": 24, "Mg": 0, "Sr": 0, "La": 0, "Y": 0, "Sc": 0, "Ta": 0, "Ti": 0, "nitrogen": 32}, "nominal_atomic_percent": {"Si": 29.0, "Al": 9.16, "O": 42.05, "N": 19.79}, "method": "A learned potential (a NEP fitted to r²SCAN) cooled 16 melts of about 401 atoms from 4056 K at 7 K/ps in LAMMPS. Anions were kept from pairing in the melts, and any percentage of N in the name is of the anions. The densities and neighbours are the potential's, at 300 K, over the 16 that stayed amorphous. The mean coordination counts the anions around a cation, which lie within 2.4 Å of Al and 2.1 Å of Si, or 0.1 Å more for nitrogen. The neighbours are counted in the same way. The rest are means over small cells, which the potential quenched faster. r²SCAN in the DFT code relaxed the atoms without spin, in a cell whose volume the potential had set, and HSE06 was run on the result. A gap lies between a cell's highest filled and lowest empty levels at Γ, so tail and defect states count. The formation energy is from the elements' crystals and O₂ and N₂ molecules, with no correction. The quench is many orders of magnitude faster than any real melt's, and the glass has no hydrogen or pores, so a deposited film may be denser or lighter. This composition may crystallise, unmix or lose nitrogen when it is really melted.", "check_against_measurements": {"summary": "This method's density was compared with 56 measurements on bulk silicate, aluminate and oxynitride glasses, of which 23 were new after the potential's last refit. It was 4% low on average and 11% low at worst, in the only glass with Ta, and a change between two glasses was off by 3.7% (root mean square). Only one glass had Ti, and every one with nitrogen also had Mg, Sr, Sc, Y or La. The number density is the same quantity over the known mean mass, so it has the same errors. No deposited film was compared, and nor was any gap, formation energy or coordination number.", "properties": {"density": {"bar": "met", "least_change_taken_as_resolved": "8%"}, "number density": {"bar": "met", "least_change_taken_as_resolved": "8%"}}}, "density_g_per_cm3": {"mean": 2.662, "standard_error": 0.007}, "atoms_per_nm3": {"mean": 79.681, "standard_error": 0.203}, "mean_coordination": {"mean": 4.047, "standard_error": 0.005}, "formation_energy_ev_per_atom": {"mean": -2.268, "standard_error": 0.007}, "r2scan_gap_ev": {"mean": 3.957, "standard_error": 0.076}, "hse06_gap_ev": {"mean": 4.915, "standard_error": 0.076}, "each_glass_density_g_per_cm3": [2.684, 2.623, 2.712, 2.648, 2.614, 2.651, 2.632, 2.651, 2.688, 2.67, 2.664, 2.646, 2.662, 2.668, 2.705, 2.666], "neighbours": {"Al": {"O": {"number": 2.809, "distance_angstrom": 1.827}, "N": {"number": 1.382, "distance_angstrom": 1.89}}, "Si": {"O": {"number": 2.344, "distance_angstrom": 1.643}, "N": {"number": 1.657, "distance_angstrom": 1.733}}}, "small_cells": {"asked": 6, "relaxed": 6, "with_hse06": 6, "whose_relaxation_ended_early": 0, "with_crystalline_order": 0}, "run_times": ["a learned potential's quench at 7 K/ps in LAMMPS, 4 melts to a run, 4 runs (401 atoms): 4,653 to 4,740 s each on 4 vCPUs (AMD EPYC).", "a learned potential's quench of 6 small cells in LAMMPS (81 atoms): 264 s on 4 vCPUs (AMD EPYC).", "r²SCAN relaxation, 6 runs (76 to 81 atoms): 21 to 48 s each on 16 vCPUs (AMD EPYC, Intel Xeon).", "r²SCAN single point, 6 runs (76 to 81 atoms): 9 to 17 s each on 16 vCPUs (AMD EPYC, Intel Xeon).", "HSE06 single point, 6 runs (76 to 81 atoms): 11 to 28 s each on 16 vCPUs (AMD EPYC, Intel Xeon)."]}